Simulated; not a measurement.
{"formula": "CoTaSe2", "space_group": "P2_1/c", "property": "magnetic ground state among collinear orders", "method": {"name": "r²SCAN+rVV10", "program": "dft", "known_error": "On metals of V to Ni other than oxides and halides in our tests, it told rightly whether a magnet has a net moment or is an antiferromagnet in 82 of 96, made strong magnets' net moments 14% too large on average, and gave moments to 13 of 22 that have no magnetic order. Its competing phases and elements may have used any of our builds. Put on one zero, their energies agreed within 0.13 meV per atom in nine of ten, but about one magnetic run in fifty ended in another state."}, "notes": ["The moments are spins alone, and a site's is that within a sphere whose radius is about 0.4 of its atom's shortest bond.", "The values with spin–orbit coupling rest on a further run, with no atom moved and the spins started along c. All the others leave it out.", "Plain r²SCAN's moments in the antiferromagnetic metals that we tested were about right where the measured ones are large, but 1 to 2 μB too high where those are about 2 μB or less. Plain r²SCAN also gives moments, small or large, to many metals that have no magnetic order.", "r²SCAN puts the magnetic metals Cr, Fe and Co too low in energy beside many of their compounds, so this crystal's energy above the hull may be too high."], "caution": "Some of these results are doubtful; see the notes after them.", "values": {"magnetic_order": "antiferromagnetic", "kind_of_order_is_decided_in_this_method": true, "net_moment_μB_per_formula_unit": 0.0, "site_moments_μB": {"Co": [1.17, -1.17], "Ta": [0.12, -0.12]}, "with_spin_orbit": {"sizes_of_spin_moments_μB": {"Co": 1.17}}, "without_it_on_the_same_k_points": {"sizes_of_spin_moments_μB": {"Co": 1.17}}, "list_of_orders": [{"order": "the ground state's order (spins opposed in none of the Co–Co pairs at 2.42 Å, all at 4.00 Å, all at 5.93 Å and none at 6.55 Å)", "energy_meV_per_magnetic_atom": -25}, {"order": "spins opposed in none of the Co–Co pairs at 2.42 Å, all at 4.00 Å, none at 5.93 Å and all at 6.55 Å", "energy_meV_per_magnetic_atom": -23}, {"order": "spins opposed in none of the Co–Co pairs at 2.42 Å, half at 4.00 Å, half at 5.93 Å and all at 6.55 Å", "energy_meV_per_magnetic_atom": -6.9}, {"order": "spins opposed in none of the Co–Co pairs at 2.42 Å, half at 4.00 Å, half at 5.93 Å and none at 6.55 Å", "energy_meV_per_magnetic_atom": -5.7}, {"order": "parallel spins", "energy_meV_per_magnetic_atom": 0}, {"order": "spins opposed in all of the Co–Co pairs at 2.42 Å, none at 4.00 Å, none at 5.93 Å and none at 6.55 Å", "energy_meV_per_magnetic_atom": 40}]}, "structure": {"cell": {"a": 7.607, "b": 6.063, "c": 7.632, "beta": 117.92}, "sites": [["Co", "4e", 0.1175, 0.151, 0.0593], ["Ta", "4e", 0.026, 0.5263, 0.8204], ["Se", "4e", 0.2207, 0.7526, 0.1472], ["Se", "4e", 0.3145, 0.2516, 0.4046]], "relaxed_in": "r²SCAN+rVV10", "starting_structure": "a calculated one from the Alexandria database"}, "ground_state": {"method": "r²SCAN+rVV10", "program": "dft", "energy_above_hull_meV_per_atom": 137}, "notes_on_the_results": {"notes": ["By their coarse meshes of k-points, the list's energies can be several meV off.", "Spins are parallel out to 2.42 Å, and opposed in all of the Co–Co pairs at 4.00 Å and in none at 4.52 Å. The spins form (010) layers 1.2 to 1.8 Å apart, two up and two down.", "This is the lowest state found from 24 collinear starts. The list's distances and energies, per Co, are from rougher runs with fewer k-points, on the structure relaxed from parallel spins. With the two compared states relaxed and with the full k-points, this state lies 30 meV per Co below parallel spins. The list leaves out further states, from −0.3 up.", "The ground state's bands, in r²SCAN+rVV10, touch or overlap only slightly, and that functional can close a real gap."]}}